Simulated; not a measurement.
{"formula": "Pd3Pt5", "space_group": "P4/mmm", "property": "magnetic ordering temperature, exchange couplings and magnons", "method": {"name": "r²SCAN linear response, with a classical Monte Carlo", "program": "The DFT code and UppASD 6.0.2"}, "notes": ["The spins are turned slightly, with all the electrons free to relax, and the energy is mapped on E = −Σ J e·e over pairs of unit vectors, so a positive J favours parallel spins.", "The Curie–Weiss temperature is much rougher than an ordering temperature, and can have the wrong sign where couplings compete.", "A coupling's neighbours are the number of such pairs that an atom of its first site has, on average.", "An element's sites are numbered as they come in the structure.", "The values leave out spin–orbit coupling."], "caution": "Some of these results are doubtful; see the notes after them.", "structure": {"cell": {"a": 2.771, "c": 15.78}, "sites": [["Pd", "1a", 0, 0, 0], ["Pd", "2h", 0.5, 0.5, 0.3753], ["Pt", "1b", 0, 0, 0.5], ["Pt", "2g", 0, 0, 0.2506], ["Pt", "2h", 0.5, 0.5, 0.1249]], "relaxed_in": "r²SCAN", "starting_structure": "a calculated one from the Alexandria database"}, "values": {"curie_temperature_K": 195, "mean_field_temperature_K": 246, "curie_weiss_temperature_K": 246, "model_keeps_the_order": true, "magnon_bandwidth_meV": 623, "spin_wave_stiffness_meV_Å2": 566, "exchange_stiffness_pJ_per_m": 4.7, "mean_spins_with_what_they_induce_μB": {"Pd1": 0.31, "Pd2": 0.31, "Pt1": 0.32, "Pt2": 0.32, "Pt3": 0.31}, "chief_couplings": [{"pair": "Pd1–Pd1", "distance_Å": 2.77, "neighbours": 4, "J_meV": 2.13}, {"pair": "Pd2–Pd2", "distance_Å": 2.77, "neighbours": 4, "J_meV": 1.0}, {"pair": "Pd2–Pd2", "distance_Å": 5.55, "neighbours": 4, "J_meV": 1.41}, {"pair": "Pd2–Pd2", "distance_Å": 5.55, "neighbours": 4, "J_meV": 1.02}, {"pair": "Pt1–Pt1", "distance_Å": 2.77, "neighbours": 4, "J_meV": 4.56}, {"pair": "Pt2–Pt2", "distance_Å": 2.77, "neighbours": 4, "J_meV": 3.4}, {"pair": "Pt3–Pt3", "distance_Å": 2.77, "neighbours": 4, "J_meV": 3.33}, {"pair": "Pd2–Pt1", "distance_Å": 2.78, "neighbours": 4, "J_meV": 6.1}, {"pair": "Pd2–Pt2", "distance_Å": 2.78, "neighbours": 4, "J_meV": 6.38}, {"pair": "Pd1–Pt3", "distance_Å": 2.78, "neighbours": 8, "J_meV": 5.71}, {"pair": "Pt2–Pt3", "distance_Å": 2.79, "neighbours": 4, "J_meV": 5.93}]}, "ground_state": {"method": "r²SCAN", "program": "dft", "energy_above_hull_meV_per_atom": 13, "magnetic_order": "ferromagnetic", "kind_of_order_is_decided_in_this_method": false}, "notes_on_the_results": {"notes": ["In this calculation it is a metal.", "All of one atom's couplings add up to: Pd1 +62.1, Pd2 +63.9, Pt1 +66.2, Pt2 +63.4, Pt3 +62.4 meV. The model fades them out between 12 and 24 Å, and each sum is of the faded ones, though the chief couplings are given whole.", "In the model this order is stable against every small turn, so no spiral, canting or other order lies lower.", "Moments this small change their size as they turn, which the model leaves out, so the temperatures may be wrong by a factor of two or more. Couplings that oppose this order cancel 37% of those that favour it. The Monte Carlo's figure is sensitive to errors in that share.", "The magnons are from linear spin-wave theory without anisotropy. Their stiffness is the geometric mean of three principal values that run from 490 to 750 meV Å². The higher magnons would be broadened by the electrons' spin flips. The model holds these small moments at a fixed size, so its magnons may be far off.", "The response is on a k-mesh of 784 points, with a smearing of 0.1 eV.", "A metal's distant couplings converge slowly. In our test on 142 metals of up to 16 atoms, by the force theorem, a k-mesh 1.5 times as fine, with the couplings faded out by 36 Å, changed the mean-field temperature by a median 1%. It changed those stiffnesses and magnon speeds that we would give as values by a median 3%, and one in ten by over 14%, and it reversed the order's stability against small turns in 9 of the metals.", "The remaining notes are on the crystal's structure and ground state.", "The crystal lies 13 meV per atom above another structure of this formula, one from Alexandria in space group R-3m.", "The magnetic order is undecided, since the lowest states are too close to rank with confidence. DFT often gives a metal weak moments that the real one lacks, so this one's may not be real.", "The ground state leaves out spin–orbit coupling, which is strong on Pt, and can change or remove the moments, and with them the order and any gap."]}, "run_times": {"this_property": ["r²SCAN single point (8 atoms, 128 k-points, spin-polarised, light settings): 12 s on 4 vCPUs (AMD EPYC).", "r²SCAN single point with exchange couplings (8 atoms, 784 k-points, spin-polarised): 6.0 min on 16 vCPUs (Intel Xeon).", "UppASD, classical Heisenberg Monte Carlo temperature scan with the model's ground state and spin waves (8 spins and 15,340 couplings per cell, supercells of some thousands of spins): 28 min on 4 vCPUs (AMD EPYC).", "Together these used 3.5 vCPU-hours."]}}